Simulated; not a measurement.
{"material": "amorphous Si₈₃Sr₁₇ oxynitride with 63% N", "family": "silicate glasses and oxynitrides", "design": {"base": "Si", "second": "Sr", "second_percent": 17, "third": null, "third_percent": 0, "fourth": null, "fourth_percent": 0, "nitrogen": 63}, "nominal_atomic_percent": {"N": 36.66, "O": 21.53, "Si": 34.7, "Sr": 7.11}, "method": "One cell of this glass, which learned potentials quenched from the melt and DFT then relaxed. One cell's values scatter about the glass's. Springs kept the hot anions from pairing. So fast a quench leaves more disorder than a real glass has, and the composition may really crystallise or unmix. VASP then calculated the cells in r²SCAN+rVV10 at one k-point, without spin. A cell counts as relaxed if no force is over 0.15 eV/Å. A learned potential proposes how the ions follow a strain or a field, and directions in which it slides are pinned. That can leave one cell's modulus a fifth too high. The moduli are Voigt's averages, an upper bound. Neighbours are counted within 1.32 times the cation's usual distance to its three nearest anions, and their means are over the cations. The mean bond length averages each kind of bond's median. The formation energy is from the elements' crystals and molecules, whose runs had their own cutoff and k-meshes, with no correction. The electrons' responses are plain r²SCAN's. The spectrum is of independent electrons on a finer mesh, with the empty bands raised by HSE06's shift. Tauc's line is fitted where α is 30,000 to 200,000 per cm, and no gap is given where it ends well below the cells' lowest transitions. The index is at 633 nm, from ε∞ in a finite field, with that spectrum's dispersion.", "check_against_measurements": {"summary": "Against measurements on dense films and bulk glasses of oxides and oxynitrides, this method's mean error, and its root-mean-square error in a change, were: density 1% low and 5% (45 cases); Young's modulus 18% low and 21% (29 cases); index 1% high and 3% (34 cases); dielectric constant κ 3% low and 37% (76 cases); Tauc gap 13% low and 23% (31 cases, and 1 with no value). Over amorphous materials of all sorts, they were 1% high and 2% for 50 bond lengths, and 1% high and 13% for 53 coordination numbers. No formation energy or thermal conductivity was compared.", "properties": {"density": {"bar": "met", "least_change_taken_as_resolved": "12%"}, "Young's modulus": {"bar": "missed, with an error in a change of 21% (23% among films), against a bar of 11% and 64% for predicting no change", "least_change_taken_as_resolved": "26%"}, "refractive index": {"bar": "missed, with an error in a change of 4.1% among films, against a bar of 3.5% and 19% for predicting no change", "least_change_taken_as_resolved": "7%"}, "dielectric constant κ": {"bar": "missed, with an error in a change of 37% (45% among films), against a bar of 15% and 90% for predicting no change", "least_change_taken_as_resolved": "45%"}, "Tauc gap": {"bar": "missed, with an error in a change of 23%, against a bar of 9% and 39% for predicting no change", "least_change_taken_as_resolved": "26%"}, "mean bond length": {"bar": "missed, with an error in a change of 2.7% among films, against a bar of 2% and 22% for predicting no change", "least_change_taken_as_resolved": "4%"}, "mean coordination number": {"bar": "missed, with an error in a change of 13% (15% among films), against a bar of 10% and 69% for predicting no change", "least_change_taken_as_resolved": "17%"}}}, "atoms_in_the_cell": {"N": 36, "O": 21, "Si": 34, "Sr": 7}, "density_g_per_cm3": 3.194, "youngs_modulus_gpa": 136.519, "mean_coordination": 4.463, "mean_bond_length_angstrom": 1.985, "formation_energy_ev_per_atom": -1.763, "static_dielectric_constant": 8.617, "refractive_index": 1.857, "tauc_gap_ev": 4.504, "bulk_modulus_gpa": 94.24, "shear_modulus_gpa": 54.236, "electronic_dielectric_constant": 3.36, "hse06_gap_between_levels_at_gamma_ev": 3.917, "failures": [], "structure_from_the_learned_potential": {"cubic_cell_side_angstrom": 10.788, "positions_angstrom": {"N": [[9.564, 0.941, 5.515], [2.484, 2.529, 5.686], [2.412, 9.621, 8.007], [0.895, 1.108, 1.497], [8.361, 5.671, 9.085], [4.794, 1.738, 1.625], [4.855, 6.957, 0.107], [0.329, 5.455, 10.045], [7.675, 8.116, 7.317], [2.238, 3.643, 2.976], [2.689, 3.848, 0.1], [5.908, 5.888, 7.943], [5.682, 8.831, 4.533], [4.627, 4.598, 1.88], [0.556, 1.245, 7.599], [7.9, 3.018, 9.642], [8.751, 4.471, 0.915], [7.966, 9.673, 4.892], [4.195, 6.363, 3.941], [10.016, 3.861, 7.815], [6.929, 0.71, 0.018], [6.961, 2.787, 2.277], [1.153, 10.628, 9.938], [2.516, 6.266, 1.62], [1.928, 3.823, 8.143], [10.215, 9.789, 7.63], [6.198, 5.078, 5.406], [6.044, 4.839, 10.408], [9.299, 7.047, 1.239], [8.566, 1.259, 8.155], [3.349, 5.101, 5.865], [9.652, 2.538, 2.87], [4.766, 3.26, 4.126], [4.671, 3.33, 7.434], [2.801, 8.167, 4.922], [9.722, 10.493, 2.952]], "O": [[2.632, 8.585, 0.036], [7.415, 8.649, 2.231], [7.317, 3.442, 7.011], [6.759, 6.139, 2.022], [8.387, 4.369, 3.952], [0.176, 5.374, 2.162], [0.423, 2.568, 9.893], [4.054, 10.611, 10.063], [1.327, 6.042, 4.278], [6.595, 0.184, 2.868], [8.719, 8.796, 9.621], [5.924, 10.123, 6.949], [10.181, 7.05, 7.966], [8.115, 6.869, 3.952], [9.565, 0.84, 10.716], [1.027, 8.152, 2.798], [8.367, 5.781, 6.363], [4.047, 8.471, 2.291], [3.362, 5.727, 9.098], [2.208, 10.44, 3.95], [0.049, 9.208, 5.003]], "Si": [[3.101, 3.668, 6.861], [10.349, 1.133, 2.453], [0.567, 2.8, 8.286], [9.784, 0.605, 7.128], [2.768, 6.428, 4.972], [6.424, 1.214, 1.545], [4.956, 5.859, 9.439], [5.263, 3.137, 2.441], [4.299, 8.046, 3.903], [8.482, 3.58, 2.39], [7.743, 5.579, 4.866], [2.708, 9.827, 9.662], [10.042, 5.543, 8.675], [9.601, 10.282, 4.608], [10.071, 5.616, 0.794], [1.446, 9.058, 4.189], [7.553, 6.42, 7.692], [3.068, 2.999, 4.215], [3.467, 7.55, 0.979], [8.22, 1.354, 9.93], [5.594, 5.67, 1.047], [6.814, 9.12, 6.069], [5.908, 4.364, 7.013], [4.71, 4.957, 4.69], [2.06, 4.747, 9.659], [8.036, 7.131, 2.296], [8.487, 3.001, 8.058], [0.935, 10.427, 8.211], [6.947, 9.512, 3.519], [7.73, 4.546, 10.286], [0.425, 1.181, 10.713], [1.211, 6.515, 2.685], [2.902, 4.482, 1.618], [9.276, 8.47, 8.16]], "Sr": [[3.578, 10.689, 6.136], [6.303, 9.419, 9.479], [7.341, 1.857, 4.854], [3.064, 0.076, 1.782], [0.121, 3.6, 4.706], [4.575, 2.313, 9.897], [10.162, 9.234, 0.77]]}}, "structure_relaxed_by_dft": {"cubic_cell_side_angstrom": 10.778, "positions_angstrom": {"N": [[9.554, 0.963, 5.502], [2.477, 2.525, 5.687], [2.425, 9.607, 7.994], [0.895, 1.075, 1.499], [8.352, 5.653, 9.075], [4.788, 1.74, 1.615], [4.834, 6.943, 0.111], [0.328, 5.439, 10.04], [7.675, 8.111, 7.305], [2.238, 3.635, 2.974], [2.699, 3.844, 0.096], [5.902, 5.895, 7.938], [5.68, 8.819, 4.535], [4.626, 4.6, 1.893], [0.574, 1.237, 7.576], [7.893, 3.009, 9.64], [8.742, 4.47, 0.915], [7.96, 9.673, 4.896], [4.189, 6.363, 3.946], [10.005, 3.854, 7.81], [6.923, 0.692, 0.016], [6.959, 2.777, 2.267], [1.154, 10.615, 9.921], [2.503, 6.258, 1.631], [1.923, 3.823, 8.134], [10.216, 9.78, 7.606], [6.196, 5.08, 5.398], [6.032, 4.825, 10.397], [9.304, 7.045, 1.231], [8.572, 1.255, 8.154], [3.352, 5.1, 5.867], [9.671, 2.555, 2.858], [4.761, 3.239, 4.129], [4.665, 3.336, 7.434], [2.79, 8.166, 4.92], [9.677, 10.499, 2.942]], "O": [[2.605, 8.573, 0.052], [7.419, 8.646, 2.236], [7.31, 3.438, 7.005], [6.762, 6.139, 2.01], [8.377, 4.351, 3.953], [0.171, 5.357, 2.174], [0.44, 2.555, 9.876], [4.051, 10.585, 10.07], [1.315, 6.042, 4.289], [6.554, 0.181, 2.879], [8.72, 8.802, 9.605], [5.909, 10.118, 6.945], [10.181, 7.04, 7.965], [8.135, 6.854, 3.945], [9.557, 0.849, 10.726], [1.022, 8.157, 2.802], [8.363, 5.776, 6.363], [4.036, 8.469, 2.294], [3.35, 5.729, 9.086], [2.21, 10.448, 3.945], [0.041, 9.218, 4.993]], "Si": [[3.095, 3.665, 6.856], [10.332, 1.136, 2.442], [0.571, 2.792, 8.267], [9.785, 0.61, 7.112], [2.766, 6.426, 4.975], [6.413, 1.203, 1.54], [4.949, 5.85, 9.428], [5.255, 3.13, 2.444], [4.293, 8.04, 3.907], [8.478, 3.572, 2.384], [7.743, 5.571, 4.866], [2.702, 9.801, 9.656], [10.034, 5.53, 8.666], [9.585, 10.291, 4.601], [10.065, 5.607, 0.797], [1.444, 9.061, 4.191], [7.549, 6.419, 7.692], [3.059, 2.993, 4.218], [3.456, 7.537, 0.987], [8.212, 1.347, 9.924], [5.59, 5.663, 1.043], [6.812, 9.113, 6.069], [5.902, 4.367, 7.01], [4.708, 4.949, 4.681], [2.055, 4.743, 9.65], [8.042, 7.125, 2.293], [8.477, 2.994, 8.053], [0.945, 10.413, 8.19], [6.942, 9.505, 3.524], [7.72, 4.538, 10.28], [0.428, 1.175, 10.705], [1.197, 6.513, 2.69], [2.897, 4.477, 1.617], [9.276, 8.468, 8.14]], "Sr": [[3.565, 10.686, 6.106], [6.3, 9.415, 9.447], [7.33, 1.866, 4.839], [3.064, 0.063, 1.766], [0.113, 3.632, 4.692], [4.589, 2.313, 9.889], [10.154, 9.23, 0.772]]}}, "run_times": ["melt and quench on the learned potential PET-MAD-S 1.6 (with VASP's single points, to correct its pressure), 6 runs (98 atoms): 2,588 to 6,222 s each on 4 vCPUs (AMD EPYC, Intel Xeon).", "r²SCAN+rVV10 relaxation in VASP, 6 runs (98 atoms): 203 to 602 s each on 16 vCPUs (AMD EPYC).", "r²SCAN response to a field in VASP, 4 runs (98 atoms): 977 to 1,237 s each on 16 vCPUs (AMD EPYC, Intel Xeon).", "r²SCAN+rVV10 force constants in VASP, 4 runs (98 atoms): 437 to 804 s each on 16 vCPUs (AMD EPYC, Intel Xeon).", "r²SCAN+rVV10 elastic constants in VASP, 6 runs (98 atoms): 571 to 799 s each on 16 vCPUs (AMD EPYC, Intel Xeon).", "HSE06 levels in VASP, 4 runs (98 atoms): 126 to 181 s each on 16 vCPUs (AMD EPYC).", "r²SCAN optical spectrum in VASP, 4 runs (98 atoms): 369 to 666 s each on 16 vCPUs (AMD EPYC, Intel Xeon)."]}